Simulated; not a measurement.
{"formula": "Ru2Sb3P", "space_group": "Pm", "property": "band gap", "method": {"name": "HSE06, without phonons or spin–orbit coupling, but for the values that name the coupling", "program": "dft", "known_error": "In our tests on 13 compounds of Ru, Rh or Os without moments, to which it gave under 2.3 eV, HSE06's gap was always wider than the measured one, by 0.35 eV on average."}, "notes": ["HSE06's band edges were sought on its k-mesh, at points where the ground state's bands lie at or near their edges, and where its own levels pointed to a narrower gap. So a place that symmetry doesn't fix is usually taken from those bands, and is only rough.", "The change that spin–orbit coupling makes to the gap is from HSE06 made self-consistent with it.", "Coordinates of k are in the reciprocal axes of the conventional cell."], "structure": {"cell": {"a": 5.785, "b": 3.141, "c": 6.535, "beta": 92.05}, "sites": [["Ru", "1a", 0, 0, 0], ["Ru", "1b", 0.4575, 0.5, 0.4652], ["Sb", "1a", 0.1529, 0, 0.6305], ["Sb", "1a", 0.7867, 0, 0.3438], ["Sb", "1b", 0.6365, 0.5, 0.8585], ["P", "1b", 0.2821, 0.5, 0.1288]], "relaxed_in": "r²SCAN", "starting_structure": "a calculated one from the Open Quantum Materials Database"}, "values": {"band_gap_eV": 0.36, "gap_type": "indirect", "valence_top_at": "zone-boundary point k = (0.5, 0.5, −0.5)", "conduction_bottom_at": "near k = (0, 0.29, 0)", "least_direct_gap_eV": 0.91, "least_direct_gap_at": "near k = (0.01, 0.26, −0.31)", "band_gap_with_spin_orbit_eV": 0.35, "least_direct_gap_with_spin_orbit_eV": 0.83}, "ground_state": {"method": "r²SCAN", "program": "dft", "energy_above_hull_meV_per_atom": 88, "band_gap_eV": 0.05, "band_gap_with_spin_orbit_eV": 0.05, "magnetic_order": "none"}, "run_times": {"this_property": ["HSE06 single point with band energies, 4 runs (6 atoms): from 11 s (36 k-points, bands at 2 k-points) to 32 s (150 k-points, bands at 14 k-points) on 16 vCPUs (AMD EPYC), summing to 94 s.", "HSE06+SOC single point with band energies (6 atoms, 36 k-points, bands at 2 k-points): 71 s on 16 vCPUs (AMD EPYC).", "Together these used 44 vCPU-minutes."]}}